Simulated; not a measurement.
{"formula": "BaScPd2", "space_group": "P4/mmm", "property": "plasma frequency and Fermi velocity", "method": {"name": "r²SCAN", "program": "The DFT code and BoltzTraP2 26.3.1", "known_error": "In our tests on 28 metals, its plasma frequencies missed the measured ones by 13% in the median and were mostly too high, most of all in the magnets Fe and FeSn, at 1.7 and 2.6 times the measured."}, "notes": ["BoltzTraP2 interpolated the bands from 216 irreducible k-points. The sums over the Fermi surface are at 300 K, without spin–orbit coupling. The plasma frequency is Drude's, unscreened. All electrons are taken to have one mean free path λ, which isn't calculated. Correlations that make electrons heavier are left out."], "values": {"plasma_frequency_eV": 4.29, "rms_fermi_velocity_1e5_m_per_s": 5.89, "resistivity_times_mean_free_path_1e-16_ohm_m2": 16.9, "lowest_plasma_frequency_eV": 3.45, "highest_plasma_frequency_eV": 4.66, "resistivity_times_mean_free_path_along_best_axis_1e-16_ohm_m2": 14.5, "resistivity_times_mean_free_path_along_worst_axis_1e-16_ohm_m2": 25.0}, "structure": {"cell": {"a": 3.468, "c": 7.522}, "sites": [["Ba", "1a", 0, 0, 0], ["Sc", "1b", 0, 0, 0.5], ["Pd", "2h", 0.5, 0.5, 0.3112]], "relaxed_in": "r²SCAN", "starting_structure": "a calculated one from the Alexandria database"}, "ground_state": {"method": "r²SCAN", "program": "dft", "energy_above_hull_meV_per_atom": 80, "magnetic_order": "none"}, "notes_on_the_results": {"notes": ["The plasma frequency is 4.66 eV in the ab plane and 3.45 along c, with a root mean square of 4.29. On their own k-mesh, these sums have 0.46 states per eV and atom at the Fermi level.", "The resistivity times λ is 14.5 × 10⁻¹⁶ Ω m² in the ab plane and 25.0 along c, with a harmonic mean of 16.9."]}, "run_times": {"this_property": ["r²SCAN single point with band energies, 3 runs (4 atoms, 486 k-points): from 7 s (bands at 90 k-points) to 20 s (bands at 320 k-points) on 4 vCPUs (AMD EPYC), summing to 37 s.", "BoltzTraP2, band interpolation and Boltzmann transport, 2 runs (4 atoms, 4 bands): 8 s (90 irreducible k-points) and 9 s (216 irreducible k-points) on 4 vCPUs (AMD EPYC).", "Together these used 3.6 vCPU-minutes."]}}